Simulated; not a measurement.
{"property": "hyperfine couplings of a paramagnetic defect, as ESR and ENDOR would see them", "host": "3C-SiC", "formula": "SiC", "defect": "a vacancy of Si next to an interstitial H", "symbol": "v_Si–H_i", "charge": -1, "spin_S": "1", "method": "Every coupling is calculated by DFT, and not measured, in the plane-wave PAW program VASP 6.6.1 (a patched build), with the tensors as in Szász, Hornos, Marsman and Gali (Phys. Rev. B 88, 075202). Each is under its method's name: the screened hybrid HSE06; DD-PBE0, an unscreened hybrid with a share of 1/ε∞ = 0.153 of exact exchange (with ε∞ from r²SCAN in our DFT code); the meta-GGA r²SCAN; or the GGA PBEsol. With less exact exchange a trapped carrier tends to spread further. The cell has 216 sites, on r²SCAN's lattice from our DFT code, with the Γ point alone, a cutoff of 400 eV and the PAW files C, H and Si_GW. The starting structure and the spin came from an earlier search over sites, shapes and spins, in r²SCAN and HSE06 in our DFT code. HSE06 relaxed it at that spin, aiming at forces under 0.05 eV/Å. Each method was then made self-consistent at that one structure and spin, from HSE06's orbitals. The contact term includes VASP's perturbative term for the core's polarisation at C, which VASP finds with a GGA's potential in every method. It leaves out the frozen core's polarisation at Si. The calculation is scalar-relativistic, with no spin–orbit coupling, and so has no g shift and no orbital term. It has no vibrations either. Nuclear spins, moments and abundances are from EasySpin's table, after Stone (IAEA INDC(NDS)-0658 and 0650).", "lab_check": "For nuclei other than transition-metal guests' own, the method passed its check against 73 measured couplings of 45 centres: HSE06's median error in a coupling's size was 7%, with 65 within 30%. DD-PBE0's was 7%, r²SCAN's 10% and PBEsol's 19%. HSE06's median error in 16 measured quadrupole couplings' sizes was 8%, and 58 of 71 centres had the point group of their source's model. Signs weren't checked, and many of the measured values were read from abstracts or from others' tables. Another 8 measured centres have no finished calculation.", "known_error": "In tests in HSE06 on a few centres, the largest coupling of the atom with the most spin changed by up to 7% in a cell twice as large (5 centres, in SiC, AlN, Si₃N₄ and HfO₂), by up to 3% with a higher cutoff and finer grids (9 centres), and by under 1% when relaxed further (10). In the first two of those tests, weaker couplings changed by up to 11% and 6%. All of those were at the Γ point. For five more centres in smaller cells of InGaZnO₄, In₂O₃ and ZnO, three of them at a mean-value point, the higher cutoff and finer grids changed none by over 4%. In narrower gaps the spin reaches further, and the errors are larger: for Se⁺ in Si, in PBEsol, 512 sites on a mesh changed the nearest Si's coupling by about 20%, and a weaker one by over a factor of two. Each PAW file was tested on a few small radicals or free ions, against all-electron X2C in PySCF in the same functional, with the coupling's operator by our own code. Each isotope below has VASP's error in a for the worst test with s-like spin, and for the worst with pure p or d spin, whose a comes from polarisation alone, where there was such a test. Those errors are percentages of the all-electron HSE06 value, and a positive one lies on the side away from zero. With p or d spin, much of r²SCAN's and PBEsol's difference from HSE06 in a is this error in the core's treatment, so b and the atoms' spins compare the functionals more fairly. The field gradients weren't tested in that way. Quadrupole couplings of B, Zn, Ga, Ge and In may be somewhat off. Searching 61 defects again, with three times the random moves, found a lower state at 7 of their 183 stable charges (4%).", "definitions": "Couplings are for H = S·A·I, with the state's whole spin S, and include the sign of the isotope's magnetic moment. The isotropic part a is the contact term. The axial part b is half of the dipolar principal value of largest size, so an axial tensor has a + 2b along its axis and a − b across it. At g = 2, 28.0 MHz splits a line by 1 mT. Vzz is the electric field gradient's principal value of largest size, and η is |Vxx − Vyy|/|Vzz|. In the methods other than HSE06, b and Vzz are from the principal values whose axes lie nearest to HSE06's. An atom's spin is the net spin, in electrons, of all the space that is nearer to it than to any other atom, so a vacancy's is shared among its neighbours. The parts by angular momentum are those within its PAW sphere, which misses much of a diffuse orbital and can take in some of a neighbour's. Places are in Å from the defect's middle. They and the axes are in the Cartesian frame of the primitive cell below. A small v is a vacancy.", "notes": ["Another state, with Sz = 0, was relaxed too, and in HSE06 lies 0.12 eV above this one. That one has opposed spins, and so is a mixture of spin states, whose own energies usually lie further apart.", "No mesh was run in this host to show the one k-point's error. In most centres in 4H-SiC a mesh moves some shell's coupling by over a tenth in PBEsol, so some here are probably as rough."], "structure_in_HSE06": {"in_words": "One H lies between the sites, with 1 C at 1.10 Å. A 4-fold site of Si is empty, 0.91 Å from the H.", "atoms_as_element_x_y_z_spin": ["H -0.26 -0.26 0.26 0.04", "C -0.89 -0.89 0.89 0.00", "C -0.91 1.45 -1.45 0.52", "C 1.45 -0.91 -1.45 0.52", "C 1.45 1.45 0.91 0.52", "Si -1.93 0.26 1.93 0.00", "Si -1.93 -1.93 -0.26 0.00", "Si 0.26 -1.93 1.93 0.00"]}, "spin_on_all_atoms_by_element": {"HSE06": {"C": 1.89, "H": 0.04, "Si": 0.08}, "DD-PBE0": {"C": 1.87, "H": 0.04, "Si": 0.1}, "r²SCAN": {"C": 1.91, "H": 0.03, "Si": 0.06}, "PBEsol": {"C": 1.81, "H": 0.04, "Si": 0.15}}, "isotopes": {"¹H": {"I": "1/2", "γ/2π_MHz/T": 42.577, "natural_abundance_percent": 99.9885, "tests_on_radicals": {"with s-like spin": {"all_electron_a_in_HSE06_MHz": 1440, "VASP's_error_percent": {"HSE06": 0, "r²SCAN": 1, "PBEsol": 0}}}}, "¹³C": {"I": "1/2", "γ/2π_MHz/T": 10.708, "natural_abundance_percent": 1.07, "tests_on_radicals": {"with s-like spin": {"all_electron_a_in_HSE06_MHz": 288, "VASP's_error_percent": {"HSE06": 1, "r²SCAN": 9, "PBEsol": 5}}, "with pure p spin": {"all_electron_a_in_HSE06_MHz": 83.2, "VASP's_error_percent": {"HSE06": 5, "r²SCAN": 40, "PBEsol": 19}}, "VASP's_error_in_b_in_HSE06_percent": 3}}, "²⁹Si": {"I": "1/2", "γ/2π_MHz/T": -8.465, "natural_abundance_percent": 4.6832, "tests_on_radicals": {"with s-like spin": {"all_electron_a_in_HSE06_MHz": -416, "VASP's_error_percent": {"HSE06": 1, "r²SCAN": -5, "PBEsol": 2}}, "with pure p spin": {"all_electron_a_in_HSE06_MHz": -145, "VASP's_error_percent": {"HSE06": 3, "r²SCAN": -15, "PBEsol": 8}}, "VASP's_error_in_b_in_HSE06_percent": -1}}}, "about_the_shells": "No symmetry was imposed on the runs. The approximate point group has those of the crystal's operations that keep the nearby atoms within 0.07 Å (0.2 Å in a flexible network, if its bonds match), and the main spins and their couplings within 15%, in HSE06 or on a mesh if one was run. Spins and tensors are averaged over it, since the supercell and its k-point often have less symmetry than the defect. Where they split like nuclei by more than that, the group found is too low. A shell is the nuclei of one element that lie about as far from the defect's middle and whose principal values match within about 5% of the largest, by symmetry or by chance. Its values are their mean, and its place, neighbours and axis are those of one of them. Only the defect's own atoms, those with the most spin and the most strongly coupled are given, and none that lies nearly as close to the defect's image in the next cell. The values are for one frozen structure, whose spin can be gathered on fewer atoms than ESR finds. A real centre that hops or tunnels between like distortions shows their average, and one on another of the host's sites may differ.", "approximate_point_group": "C3v", "shells": [{"nucleus": "¹H", "count": 1, "role": "the defect's own", "place_Å": "-0.26 -0.26 0.26", "from_the_nearest_atom_with_the_most_spin_Å": 2.5, "neighbours": "1 C at 1.10 Å", "spin_on_each_atom": {"HSE06": 0.035, "DD-PBE0": 0.037, "r²SCAN": 0.034, "PBEsol": 0.04}, "spin_in_its_sphere_in_HSE06": {"p": -0.001}, "isotropic_a_MHz": {"DD-PBE0": 0.02, "r²SCAN": 0.45}, "axial_b_MHz": {"HSE06": 0.47, "DD-PBE0": 0.54, "r²SCAN": 0.66, "PBEsol": 0.66}, "principal_values_in_HSE06_MHz": [1.26, -0.13, -0.13], "axis_of_b_in_HSE06": "0.58 0.58 -0.58"}, {"nucleus": "¹³C", "count": 3, "role": "the one with the most spin in HSE06", "place_Å": "1.45 1.45 0.91", "neighbours": "3 Si at 1.83 Å", "spin_on_each_atom": {"HSE06": 0.522, "DD-PBE0": 0.507, "r²SCAN": 0.518, "PBEsol": 0.467}, "spin_in_its_sphere_in_HSE06": {"s": 0.026, "p": 0.267}, "isotropic_a_MHz": {"DD-PBE0": 56.5, "r²SCAN": 76.7}, "core's_part_of_a_in_HSE06_MHz": -26.5, "axial_b_MHz": {"HSE06": 23.2, "DD-PBE0": 22.6, "r²SCAN": 23.8, "PBEsol": 20.3}, "principal_values_in_HSE06_MHz": [108, 38.8, 38.0], "axis_of_b_in_HSE06": "0.56 0.56 0.62"}, {"nucleus": "²⁹Si", "count": 3, "place_Å": "2.44 0.27 -2.44", "from_the_nearest_atom_with_the_most_spin_Å": 1.83, "neighbours": "4 C at 1.83 to 1.91 Å", "spin_on_each_atom": {"HSE06": 0.001, "DD-PBE0": 0.003, "r²SCAN": 0.0, "PBEsol": 0.007}, "spin_in_its_sphere_in_HSE06": {"s": -0.003, "p": -0.006, "d": 0.007}, "isotropic_a_MHz": {"DD-PBE0": 11.7, "r²SCAN": 12.5}, "axial_b_MHz": {"HSE06": 0.1, "DD-PBE0": 0.07, "r²SCAN": 0.08, "PBEsol": 0.01}, "principal_values_in_HSE06_MHz": [13.1, 12.7]}, {"nucleus": "²⁹Si", "count": 6, "place_Å": "-1.90 0.26 -2.43", "from_the_nearest_atom_with_the_most_spin_Å": 1.83, "neighbours": "4 C at 1.83 to 1.91 Å", "spin_on_each_atom": {"HSE06": 0.009, "DD-PBE0": 0.01, "r²SCAN": 0.006, "PBEsol": 0.013}, "spin_in_its_sphere_in_HSE06": {"s": -0.002, "p": -0.005, "d": 0.009}, "isotropic_a_MHz": {"DD-PBE0": 10.0, "r²SCAN": 10.7}, "axial_b_MHz": {"HSE06": -0.45, "DD-PBE0": -0.45, "r²SCAN": -0.43, "PBEsol": -0.42}, "principal_values_in_HSE06_MHz": [12.0, 10.3]}, {"nucleus": "¹³C", "count": 6, "place_Å": "1.35 3.54 3.01", "from_the_nearest_atom_with_the_most_spin_Å": 2.97, "neighbours": "4 Si at 1.88 to 1.91 Å", "spin_on_each_atom": {"HSE06": 0.031, "DD-PBE0": 0.032, "r²SCAN": 0.033, "PBEsol": 0.036}, "spin_in_its_sphere_in_HSE06": {"s": 0.002, "p": 0.018}, "isotropic_a_MHz": {"DD-PBE0": 6.63, "r²SCAN": 7.89}, "core's_part_of_a_in_HSE06_MHz": -1.72, "axial_b_MHz": {"HSE06": 1.76, "DD-PBE0": 1.8, "r²SCAN": 1.87, "PBEsol": 1.92}, "principal_values_in_HSE06_MHz": [10.4, 5.11, 5.07], "axis_of_b_in_HSE06": "0.28 0.68 0.68"}, {"nucleus": "¹³C", "count": 3, "place_Å": "3.54 -0.82 -3.54", "from_the_nearest_atom_with_the_most_spin_Å": 2.97, "neighbours": "4 Si at 1.87 to 1.91 Å", "spin_on_each_atom": {"HSE06": 0.024, "DD-PBE0": 0.025, "r²SCAN": 0.025, "PBEsol": 0.028}, "spin_in_its_sphere_in_HSE06": {"s": 0.002, "p": 0.013}, "isotropic_a_MHz": {"DD-PBE0": 5.1, "r²SCAN": 6.01}, "core's_part_of_a_in_HSE06_MHz": -1.29, "axial_b_MHz": {"HSE06": 1.38, "DD-PBE0": 1.43, "r²SCAN": 1.47, "PBEsol": 1.54}, "principal_values_in_HSE06_MHz": [7.88, 3.77, 3.72], "axis_of_b_in_HSE06": "0.67 -0.30 -0.67"}, {"nucleus": "¹³C", "count": 1, "place_Å": "-0.89 -0.90 0.89", "from_the_nearest_atom_with_the_most_spin_Å": 3.31, "neighbours": "1 H at 1.10 Å and 3 Si at 1.86 Å", "spin_on_each_atom": {"HSE06": 0.004, "DD-PBE0": 0.006, "r²SCAN": 0.006, "PBEsol": 0.009}, "spin_in_its_sphere_in_HSE06": {"s": -0.001, "p": 0.003}, "isotropic_a_MHz": {"DD-PBE0": -5.05, "r²SCAN": -4.82}, "core's_part_of_a_in_HSE06_MHz": -0.43, "axial_b_MHz": {"HSE06": -0.12, "DD-PBE0": -0.1, "r²SCAN": -0.05, "PBEsol": -0.14}, "principal_values_in_HSE06_MHz": [-6.18, -5.84, -5.84], "axis_of_b_in_HSE06": "0.58 0.58 -0.58"}, {"nucleus": "²⁹Si", "count": 6, "place_Å": "0.26 4.62 4.09", "from_the_nearest_atom_with_the_most_spin_Å": 4.65, "neighbours": "4 C at 1.88 to 1.89 Å", "spin_on_each_atom": {"HSE06": 0.004, "DD-PBE0": 0.004, "r²SCAN": 0.004, "PBEsol": 0.005}, "spin_in_its_sphere_in_HSE06": {"p": 0.002, "d": 0.001}, "isotropic_a_MHz": {"DD-PBE0": -1.53, "r²SCAN": -1.76}, "axial_b_MHz": {"HSE06": -0.43, "DD-PBE0": -0.45, "r²SCAN": -0.46, "PBEsol": -0.47}, "principal_values_in_HSE06_MHz": [-2.28, -1.03, -0.94], "axis_of_b_in_HSE06": "-0.57 0.58 0.58"}], "zero_field_splitting": {"about": "It's for H = D(Sz² − S(S+1)/3) + E(Sx² − Sy²), and has only the electrons' magnetic dipole interaction, in one spin-polarised determinant. That leaves out spin–orbit coupling, which matters beside heavier atoms, or where two spins share one atom or a diatomic. It isn't corrected for spin contamination, which can change it by tens of per cent. A D or an E under about 150 MHz can be wholly the supercell's, and where E is near D/3, D's sign means little. Unless symmetry makes it zero, a small E beside a large D is rough, and is given only as a bound. It missed its check against 8 measured centres in diamond, SiC and h-BN: HSE06's median error in D's size was 42%, with 6 too large, and PBEsol's was 23%.", "D_MHz": {"HSE06": 1909, "DD-PBE0": 1823, "r²SCAN": 2003, "PBEsol": 1724}, "size_of_E_MHz": {"HSE06": 0, "DD-PBE0": 0, "r²SCAN": 0, "PBEsol": 0}, "axis_in_HSE06": "0.58 0.58 -0.58"}, "agreement_between_methods": {"about": "Each is against HSE06. The overlap is 1 − Σ|s − s′|/Σ(|s| + |s′|) over all atoms, and is 1 where their spins are the same. The counts and the mean are over the shells above that have a principal value of 5 MHz or more in HSE06, and the mean is of the changes' sizes, in the principal value whose axis lies nearest to that of HSE06's largest.", "DD-PBE0": {"overlap_of_the_atoms'_spins": 0.98, "shells_with_the_same_sign_of_a": "6 of 6", "same_strongest_shell": true, "mean_change_in_the_largest_principal_value_percent": 7}, "r²SCAN": {"overlap_of_the_atoms'_spins": 0.98, "shells_with_the_same_sign_of_a": "6 of 6", "same_strongest_shell": true, "mean_change_in_the_largest_principal_value_percent": 12}, "PBEsol": {"overlap_of_the_atoms'_spins": 0.92, "shells_with_the_same_sign_of_a": "6 of 6", "same_strongest_shell": true, "mean_change_in_the_largest_principal_value_percent": 21}}, "host_crystal": {"space_group": "F-43m", "primitive_cell_Å": ["2.1783 -2.1783 0.0000", "-2.1783 0.0000 -2.1783", "2.1783 2.1783 0.0000"], "supercell_matrix": [[-3, 0, 3], [-3, 0, -3], [-3, -6, -3]], "nearest_image_Å": 13.1}, "run_times": ["a rough start in PBEsol or PBEsol+U, an HSE06 relaxation, and the couplings in HSE06 and then in the three other methods, in VASP (216 atoms): 5,844 s on 16 vCPUs (AMD EPYC).", "a rough start in PBEsol or PBEsol+U and an HSE06 relaxation of the other state, in VASP (216 atoms): 3,370 s on 16 vCPUs (AMD EPYC)."]}